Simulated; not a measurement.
{"formula": "K3GdCl6", "space_group": "R-3", "property": "relaxed structure and formation energy", "method": {"name": "r²SCAN+rVV10", "program": "dft"}, "notes": ["A learned potential took the relaxation's first steps, and DFT finished it. No distortion of lower symmetry was looked for, except any that an order of spins or orbitals brings, so the crystal may be unstable against one.", "The hull is built from a list of measured and predicted phases of these elements, in the same method. Most of those were relaxed by a learned potential and then loosely by DFT, which in a few left the potential's cell as it was.", "A label such as K1 counts that element's sites, in the structure's order.", "The formation energy is relative to bcc K, ferromagnetic hcp Gd and Cl₂ molecules.", "The gap of a halide in r²SCAN+rVV10 is typically 25 to 35% too narrow, by our tests.", "r²SCAN+rVV10 can choose the wrong magnetic order, or give one to a crystal that really has none."], "caution": "Some of these results are doubtful; see the notes after them.", "structure": {"cell": {"a": 7.795, "c": 18.364}, "sites": [["K", "3a", 0, 0, 0], ["K", "6c", 0, 0, 0.2784], ["Gd", "3b", 0, 0, 0.5], ["Cl", "18f", 0.0366, 0.2927, 0.5856]], "relaxed_in": "r²SCAN+rVV10", "before_relaxation": {"source": "a calculated one from the Open Quantum Materials Database", "space_group": "R-3", "cell": {"a": 7.833, "c": 18.887}, "sites": [["K", "3a", 0, 0, 0], ["K", "6c", 0, 0, 0.2822], ["Gd", "3b", 0, 0, 0.5], ["Cl", "18f", 0.0339, 0.2905, 0.5839]]}}, "values": {"formation_energy_eV_per_atom": -2.456, "energy_above_hull_meV_per_atom": 48, "cohesive_energy_eV_per_atom": 3.95, "band_gap_eV": 4.48, "gap_is_direct": false, "least_direct_gap_eV": 4.62, "density_g_per_cm3": 2.51, "volume_Å3_per_atom": 32.21, "magnetic_order": "ferromagnetic", "kind_of_order_is_decided_in_this_method": false, "net_moment_μB_per_formula_unit": 7.0, "dimensions_of_bonding": 3, "is_polar": false, "nearest_neighbours_Å": {"Gd–Cl": 2.67, "K–Cl": 3.05}, "neighbours": {"K1": "6 Cl at 3.05 Å [KCl₆ octahedron, angles 82 to 98°]", "K2": "6 Cl (3 at 3.09 and 3 at 3.30 Å)", "Gd": "6 Cl at 2.67 Å [GdCl₆ octahedron]", "Cl": "1 Gd at 2.67 Å and 3 K (1 at 3.05, 1 at 3.09 and 1 at 3.30 Å)"}, "lowest_mixture_of_other_formulas": [{"formula": "K2GdCl5", "space_group": "Pnma", "share_of_atoms": 0.8, "formation_energy_eV_per_atom": -2.558, "structure_is_from": "the Materials Project"}, {"formula": "KCl", "space_group": "Fm-3m", "share_of_atoms": 0.2, "formation_energy_eV_per_atom": -2.288, "structure_is_from": "the Materials Project"}], "energy_above_that_mixture_meV_per_atom": 48}, "notes_on_the_results": {"notes": ["Another structure of this formula, one from the Materials Project in space group P2_1/c, lies 26 meV per atom below the crystal. That structure has a formation energy of −2.482 eV per atom and 29.3 Å³ per atom, and is listed with 40 atoms in its primitive cell. On its own mesh of k-points, that structure's gap is 4.3 eV in r²SCAN+rVV10 (a full calculation may find another magnetic order, and a gap that differs by about 1 eV).", "The magnetic order is undecided, since the lowest states are too close to rank with confidence. The spins lie 7.6 Å or more apart and hardly couple, so they would be paramagnetic at all but the lowest temperatures.", "The gap depends on the order: in r²SCAN+rVV10 and on the same k-points, another state, with opposed spins and no net moment, has a gap that is 0.07 eV wider.", "The band gap runs from the top of the valence bands at Γ in the majority spin to the bottom of the conduction bands at the zone-boundary point k = (0.5, 0, 0.5) in the other. The least direct gap within one spin lies at a point near k = (0.48, 0.02, 0.16). Here k is in the reciprocal axes of the conventional cell."], "on_the_method": {"known_error": "On compounds with a large volume per atom in our tests, it missed measured formation enthalpies by 0.06 eV per atom and volumes by 1.7% on average. Its competing phases and elements may have used any of our builds. Put on one zero, their energies agreed within 0.13 meV per atom in nine of ten, but about one magnetic run in fifty ended in another state."}}, "run_times": {"relaxation_and_ground_state": ["The learned potential PET-OMat, first guess at the structure, which DFT may not use (10 atoms): 13 s on 4 vCPUs (AMD EPYC).", "r²SCAN+rVV10 single point, 3 runs (10 atoms, spin-polarised): from 9 s (3×3×3 k-mesh, light settings) to 16 s (3×3×3 k-mesh) on 4 vCPUs (Intel Xeon), summing to 40 s.", "r²SCAN+rVV10 single point, 6 runs (spin-polarised): from 4 s (20 atoms, 16 k-points, light settings) to 18 s (20 atoms, 64 k-points) on 16 vCPUs, summing to 55 s.", "r²SCAN+rVV10 relaxation (10 atoms, 3×3×3 k-mesh, spin-polarised, 5 steps): 10 s on 16 vCPUs (Intel Xeon).", "r²SCAN+rVV10 single point with band energies, 3 runs (10 atoms, 128 k-points, spin-polarised): from 11 s (bands at 40 k-points) to 16 s (bands at 46 k-points) on 16 vCPUs (Intel Xeon), summing to 40 s.", "Together these used 32 vCPU-minutes."]}}